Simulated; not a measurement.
{"formula": "CaMnTa2N4", "space_group": "Cmcm", "property": "Bader charges", "method": {"name": "r²SCAN, with Bader's analysis of the density", "program": "our DFT code", "known_error": "In our tests on over 100 crystals, our DFT code's and VASP's mean charges of an element differed by 0.01 e in the median, and by about 0.3 e at most, in perchlorates, where our DFT code's match a calculation with all the electrons."}, "notes": ["Sites are numbered by element in the order of the structure's list, and are given only where an element's atoms differ by 0.05 e or more.", "A Bader charge is not an oxidation state: in a salt it's usually smaller, and in an alloy it also counts how the atoms share the space.", "Our own script averages the atoms' charges, and gives any maximum of the density on a bond between two like atoms of a non-metal or metalloid to those atoms.", "Electrons between the atoms, as in an electride, count as an atom's unless the density has a maximum there.", "The values leave out spin–orbit coupling.", "The remaining notes are on the crystal's structure and ground state.", "A non-collinear magnetic order, of which none was calculated, may be lower.", "r²SCAN can give a metal moments that are too large, or that the real one lacks, and can choose the wrong order."], "caution": "The crystal's structure or ground state is in some doubt; see the notes after the results.", "values": {"mean_charges_e": {"Ca": 1.47, "Mn": 1.03, "Ta": 2.21, "N": -1.73}, "charges_of_unlike_sites_e": {"N1": -1.78, "N2": -1.69, "N3": -1.73}, "mean_basin_volumes_Å3": {"Ca": 11.1, "Mn": 8.9, "Ta": 10.9, "N": 12.3}}, "structure": {"cell": {"a": 3.126, "b": 10.697, "c": 10.907}, "sites": [["Ca", "4c", 0, 0.1036, 0.25], ["Mn", "4c", 0, 0.8349, 0.25], ["Ta", "8f", 0, 0.3701, 0.0482], ["N", "4a", 0, 0, 0], ["N", "4c", 0, 0.4399, 0.25], ["N", "8f", 0, 0.2716, 0.609]], "relaxed_in": "r²SCAN", "starting_structure": "a calculated one from the Alexandria database"}, "ground_state": {"method": "r²SCAN", "program": "our DFT code", "energy_above_hull_meV_per_atom": 95, "magnetic_order": "antiferromagnetic"}, "notes_on_the_results": {"notes": ["The remaining notes are on the crystal's structure and ground state.", "In its magnetic order, a distortion strains the crystal by up to 0.2% and shifts atoms by up to 0.05 Å, which is averaged out in the structure that is given.", "The ground state's bands, in r²SCAN, touch or overlap only slightly, and that functional can close a real gap."]}, "run_times": {"this_property": ["Our DFT code, r²SCAN single point with Bader charges (32 atoms, 288 k-points, spin-polarised): 1.7 min on 16 vCPUs (AMD EPYC)."]}}